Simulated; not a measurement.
{"formula": "VN", "space_group": "Fm-3m", "property": "phonon spectrum", "method": {"name": "harmonic phonons by finite displacements in r²SCAN", "program": "The DFT code for the forces and phonopy 4.13 for the interpolation, with our own scripts for the force constants and sums", "known_error": "In our tests on crystals that r²SCAN makes magnetic metals, the highest optical frequency at Γ, without any longitudinal shift, was typically 4% from the measured one and at worst 19% (12 crystals), but it gave a stable ferromagnet (hcp Co) a large imaginary mode in two programs."}, "notes": ["The force constants are from frozen waves at 10 distinct wavevectors, on a superlattice that is at least 8 Å across.", "Its magnetic state has less symmetry than its space group, as has any distortion that comes with it, which can split modes, and where it makes two kinds of one named point, the softer is listed.", "The electrons are smeared by 0.15 eV, which weakens any anomaly that comes from the Fermi surface.", "On a superlattice under 10 Å across the displacements may be off by 5% or more, since it has few of the long waves on which they rest.", "The sums over the modes are given whether or not the crystal survives to each temperature, and leave out anharmonicity, thermal expansion, the electrons' part and the spins' part.", "The k-points can move a metal's low modes far: in our tests a denser mesh raised one by half in one metal, and made a large imaginary one real in another.", "The spectrum is that of this magnetic state, and weak moments that the real metal lacks could hide an instability.", "An instability that the Fermi surface causes between the calculated wavevectors could be missed, as could a weak one to a uniform strain.", "The Debye temperature is that of a Debye spectrum with the same mean frequency, and can lie far from the usual one, which rests on the sound waves.", "The dispersion's lines are in the reciprocal axes of the conventional cell, and run from Γ up to the wave that doubles the primitive cell. A point with * is interpolated, which is least sure for the lowest branches, and can make a real mode imaginary. On a superlattice under 10 Å across, a low mode with * can be off by half or more, as one was in our test of HfVGe. The moments make some equivalent directions unlike. Each line is only one of those, and its indices don't say which.", "The remaining notes are on the crystal's structure and ground state.", "A real form can lie above another if it is made at high pressure or temperature. DFT can also misrank two forms, as r²SCAN puts rutile above anatase, and hcp Co above bcc.", "r²SCAN can give a metal moments that are too large, or that the real one lacks, and can choose the wrong order."], "caution": "The crystal's structure or ground state is in some doubt; see the notes after the results.", "structure": {"cell": {"a": 4.148}, "sites": [["V", "4a", 0, 0, 0], ["N", "4b", 0.5, 0.5, 0.5]], "relaxed_in": "r²SCAN", "starting_structure": "a measured one from the Crystallography Open Database"}, "values": {"has_imaginary_modes": false, "highest_frequency_cm-1": 604, "optical_frequencies_at_gamma_cm-1": [367, 456, 456], "frequencies_at_zone_boundary_cm-1": {"X": [149, 184, 216, 468, 545, 583], "L": [179, 184, 302, 514, 524, 578]}, "dispersion_cm-1": {"(ζ, 0, 0)": {"ζ = 0": [0, 0, 0, 367, 456, 456], "ζ = 1/4*": [90, 105, 187, 380, 460, 507], "ζ = 1/2": [145, 170, 257, 413, 483, 589], "ζ = 3/4*": [155, 186, 243, 451, 524, 600], "ζ = 1": [149, 184, 216, 468, 545, 583]}, "(ζ, ζ, 0)": {"ζ = 0": [0, 0, 0, 367, 456, 456], "ζ = 1/4*": [126, 158, 224, 388, 495, 517], "ζ = 1/2": [171, 191, 274, 437, 542, 586], "ζ = 3/4*": [179, 180, 231, 503, 527, 552], "ζ = 1": [159, 159, 162, 512, 512, 528]}, "(ζ, ζ, ζ)": {"ζ = 0": [0, 0, 0, 367, 456, 456], "ζ = 1/8*": [104, 106, 143, 388, 468, 475], "ζ = 1/4*": [163, 171, 243, 441, 495, 520], "ζ = 3/8*": [179, 187, 290, 493, 517, 562], "ζ = 1/2": [179, 184, 302, 514, 524, 578]}}, "density_of_states": {"bin_width_cm-1": 40, "percent_of_modes": [0, 0, 1, 3, 25, 9, 10, 2, 0, 1, 2, 6, 15, 15, 12, 0]}, "mean_frequency_cm-1": 363, "mean_frequency_by_element_cm-1": {"V": 217, "N": 509}, "debye_temperature_of_the_mean_frequency_K": 696, "widest_gap_cm-1": 65, "branch_groups": [{"branches": 3, "range_cm-1": [0, 302], "kinetic_energy_percent": {"V": 96}}, {"branches": 3, "range_cm-1": [367, 604], "kinetic_energy_percent": {"N": 96}}], "zero_point_energy_meV_per_atom": 67.5, "vibrational_free_energy_meV_per_atom": {"50 K": 67, "100 K": 67, "200 K": 59, "298 K": 45, "600 K": -35, "1000 K": -196}, "vibrational_entropy_J_per_K_mol_atoms": {"50 K": 0.4, "100 K": 3.2, "200 K": 10.6, "298 K": 17.4, "600 K": 32.4, "1000 K": 44.5}, "isochoric_heat_capacity_J_per_K_mol_atoms": {"50 K": 1.6, "100 K": 6.9, "200 K": 14.8, "298 K": 19.0, "600 K": 23.2, "1000 K": 24.3}, "isochoric_specific_heat_at_298_K_J_per_g_K": 0.586, "mean_on_site_force_constant_N_per_m": {"V": 157, "N": 219}, "rms_displacement_along_one_axis_at_298_K_Å": {"V": 0.063, "N": 0.06}, "rms_displacement_along_one_axis_at_0_K_Å": {"V": 0.041, "N": 0.05}}, "measured": ["The measured heat capacity is 19 J/(K·mol of atoms), at 298 K, by low-temperature calorimetry (quoted by Storms, Los Alamos Scientific Laboratory Report LA-2942, 1964).", "The measured standard entropy is 18.64 J/(K·mol of atoms), at 298 K, from low-temperature heat capacities (quoted by Storms, Los Alamos Scientific Laboratory Report LA-2942, 1964).", "A measured heat capacity is at constant pressure, and so tends to lie above one at constant volume. It also includes any share of the spins and of the conduction electrons.", "A measured entropy includes any share of the spins and of the conduction electrons, and what expansion adds, which a value at a fixed volume leaves out.", "Measured: Debye temperature 527 K (NaCl type, 298 K, diffraction, X-ray Debye-Waller factors).", "Measured: Debye temperature 420 K (calorimetric).", "Measured: heat capacity 9.08 cal/(mol K) (298.15 K, low-temperature calorimetry).", "Measured: heat capacity 9.08 cal/(mol K), or 19 J/(K·mol of atoms) (298.15 K, low-temperature calorimetry).", "Measured: heat capacity 38 J/(mol K) (rock salt).", "Measured: standard entropy 37.24 J/(mol K) (298 K).", "Measured: standard entropy 37.28 J/(mol K) (298 K).", "Measured: standard entropy 37.3 J/(mol K) (298 K)."], "ground_state": {"method": "r²SCAN", "program": "dft", "energy_above_hull_meV_per_atom": 132, "magnetic_order": "antiferromagnetic"}, "notes_on_the_results": {"notes": ["The zone's boundary is listed only where a wave doubles the cell. The softest mode there has 92% of its kinetic energy on V, and moves the atoms mostly across the wavevector. V moves furthest.", "The forces are those of its calculated antiferromagnetic order at 0 K.", "The remaining notes are on the crystal's structure and ground state.", "The crystal lies 132 meV per atom above another structure of this formula, one from the Materials Project in space group P-6m2.", "In its magnetic order, a distortion strains the crystal by up to 2.0%, which is averaged out in the structure that is given."]}, "run_times": {"this_property": ["r²SCAN single point (4 atoms, 6,272 k-points, spin-polarised): 28 s on 4 vCPUs (AMD EPYC).", "r²SCAN single point, 17 runs (spin-polarised): from 64 s (8 atoms, 3,136 k-points) to 8.7 min (16 atoms, 1,568 k-points) on 16 vCPUs, summing to 58 min.", "phonopy, phonon spectrum and thermal properties from given force constants (2 atoms): 1 s on 4 vCPUs (AMD EPYC).", "phonopy, phonon density of states from given force constants (2 atoms): 2 s on 4 vCPUs (AMD EPYC).", "phonopy, phonon dispersion from given force constants (2 atoms): 1 s on 4 vCPUs (AMD EPYC).", "Together these used 16 vCPU-hours."]}}